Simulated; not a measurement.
{"formula": "ScNiPt6", "space_group": "P4/mmm", "property": "relaxed structure and formation energy", "method": {"name": "r²SCAN", "program": "our DFT code", "known_error": "On magnetic metals in our tests, it missed measured formation enthalpies by 0.08 eV per atom and volumes by 2% on average. Its competing phases and elements may have used any of our builds. Put on one zero, their energies agreed within 0.13 meV per atom in nine of ten, but about one magnetic run in fifty ended in another state."}, "notes": ["A learned potential took the relaxation's first steps, and DFT finished it. No distortion of lower symmetry was looked for, except any that an order of spins or orbitals brings, so the crystal may be unstable against one.", "The values with spin–orbit coupling rest on a further run, with no atom moved and the spins started along c. All the others leave it out. In our tests on six compounds, our DFT code and VASP differed by 0.01 eV per atom on average in the coupling's effect on the formation energy.", "The hull is built from a list of measured and predicted phases of these elements, in the same method. Most of those were relaxed by a learned potential and then loosely by DFT, which in a few left the potential's cell as it was.", "In our tests the cohesive energies of 22 transition metals missed by 0.4 eV per atom on average, and a compound carries its elements' errors in proportion.", "The states at the Fermi level are averaged over about 0.1 eV.", "A label such as Pt1 counts that element's sites, in the structure's order.", "The formation energy is relative to hcp Sc (ferromagnetic in r²SCAN, unlike the real metal; the moments lower that metal by about 40 meV per Sc atom), ferromagnetic fcc Ni and fcc Pt.", "Our list of phases has no other structure of this formula, so none was compared.", "r²SCAN can give a metal moments that are too large, or that the real one lacks, and can choose the wrong order."], "structure": {"cell": {"a": 3.913, "c": 7.879}, "sites": [["Sc", "1a", 0, 0, 0], ["Ni", "1b", 0, 0, 0.5], ["Pt", "1c", 0.5, 0.5, 0], ["Pt", "1d", 0.5, 0.5, 0.5], ["Pt", "4i", 0, 0.5, 0.2562]], "relaxed_in": "r²SCAN", "before_relaxation": {"source": "a calculated one from the Alexandria database", "space_group": "P4/mmm", "cell": {"a": 3.942, "c": 7.94}, "sites": [["Sc", "1a", 0, 0, 0], ["Ni", "1b", 0, 0, 0.5], ["Pt", "1c", 0.5, 0.5, 0], ["Pt", "1d", 0.5, 0.5, 0.5], ["Pt", "4i", 0, 0.5, 0.257]]}}, "values": {"formation_energy_eV_per_atom": -0.59, "energy_above_hull_meV_per_atom": 21, "cohesive_energy_eV_per_atom": 5.94, "band_gap_eV": 0.0, "states_at_fermi_level_per_eV_per_atom": 0.94, "unenhanced_sommerfeld_coefficient_mJ_per_K2_per_mol_of_atoms": 2.21, "density_g_per_cm3": 17.53, "volume_Å3_per_atom": 15.08, "magnetic_order": "antiferromagnetic", "kind_of_order_is_decided_in_this_method": true, "net_moment_μB_per_formula_unit": 0.0, "formation_energy_with_spin_orbit_eV_per_atom": -0.565, "band_gap_with_spin_orbit_eV": 0.0, "states_at_fermi_level_with_spin_orbit_per_eV_per_atom": 0.9, "dimensions_of_bonding": 3, "is_polar": false, "nearest_neighbours_Å": {"Ni–Pt": 2.74, "Pt–Pt": 2.74, "Sc–Pt": 2.77}, "neighbours": {"Sc": "12 Pt (4 at 2.77 and 8 at 2.81 Å) [cuboctahedron]", "Ni": "12 Pt (8 at 2.74 and 4 at 2.77 Å) [cuboctahedron]", "Pt1": "4 Sc at 2.77 Å and 8 Pt at 2.81 Å [cuboctahedron]", "Pt2": "8 Pt at 2.74 Å and 4 Ni at 2.77 Å [cuboctahedron]", "Pt3": "2 Ni at 2.74 Å, 8 Pt (2 at 2.74, 4 at 2.77 and 2 at 2.81 Å) and 2 Sc at 2.81 Å [cuboctahedron]"}, "shortest_distances_of_other_pairs_Å": {"Sc–Sc": 3.91, "Ni–Ni": 3.91, "Sc–Ni": 3.94}, "lowest_mixture_of_other_formulas": [{"formula": "ScPt3", "space_group": "Pm-3m", "share_of_atoms": 0.4, "formation_energy_eV_per_atom": -1.119, "structure_is_from": "the Materials Project"}, {"formula": "NiPt2", "space_group": "I4/mmm", "share_of_atoms": 0.375, "formation_energy_eV_per_atom": -0.125, "structure_is_from": "Alexandria"}, {"formula": "ScPt8", "space_group": "I4/mmm", "share_of_atoms": 0.225, "formation_energy_eV_per_atom": -0.518, "structure_is_from": "OQMD"}], "energy_above_that_mixture_meV_per_atom": 21}, "run_times": {"relaxation_and_ground_state": ["The learned potential PET-OMat, first guess at the structure, which DFT may not use (8 atoms): 8 s on 4 vCPUs (AMD EPYC).", "Our DFT code, r²SCAN single point, 10 runs: from 14 s (8 atoms, 384 k-points, light settings) to 76 s (16 atoms, 192 k-points, spin-polarised, light settings) on 4 vCPUs, summing to 7.3 min.", "Our DFT code, r²SCAN single point, 3 runs (16 atoms, spin-polarised): from 20 s (250 k-points, light settings) to 36 s (400 k-points) on 16 vCPUs (AMD EPYC), summing to 76 s.", "Our DFT code, r²SCAN relaxation, 3 runs (spin-polarised, 4 steps): from 13 s (8 atoms, 294 k-points) to 53 s (16 atoms, 400 k-points) on 16 vCPUs (AMD EPYC), summing to 87 s.", "Our DFT code, r²SCAN single point with band energies (16 atoms, 400 k-points, bands at 164 k-points, spin-polarised): 62 s on 16 vCPUs (AMD EPYC).", "Our DFT code, r²SCAN single point with density of states (16 atoms, 72 k-points, 576-point k-mesh for the density of states, spin-polarised): 28 s on 16 vCPUs (AMD EPYC).", "Our DFT code, r²SCAN+SOC single point with density of states (16 atoms, 72 k-points, 576-point k-mesh for the density of states): 94 s on 16 vCPUs (AMD EPYC).", "Together these used 2.0 vCPU-hours."]}}